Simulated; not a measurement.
{"formula": "Sr7Mn4O15", "space_group": "P2_1/c", "property": "band gap and magnetic moments under pressure", "method": {"name": "r²SCAN+U (U = 1.7 eV on Mn), from cells of slightly less and more volume with the shape and atoms relaxed, at 0 K", "program": "dft", "known_error": "In our tests of r²SCAN on nine mostly stiff crystals without moments, the gap's dE/d ln V was on average 1.0 eV from the measured one and its dE/dP 7 meV per GPa, though a soft crystal's error per GPa can be many times that, and those tests say nothing of a magnet's slopes."}, "notes": ["The remaining notes are on the crystal's structure and ground state.", "In our tests on oxides, the gap in r²SCAN with a U missed measured ones by 0.5 eV on average, and was about as often too wide as too narrow.", "r²SCAN+U can choose the wrong magnetic order, or give one to a crystal that really has none."], "caution": "Some of these results are doubtful; see the notes after them.", "values": {"gap_slope_with_pressure_meV_per_GPa": null, "gap_slope_with_log_volume_eV": null, "least_direct_gap_slope_with_log_volume_eV": -3.29, "log_moment_slope_with_log_volume": 0.34, "hydrostatic_bulk_modulus_GPa": 115}, "structure": {"cell": {"a": 6.821, "b": 9.629, "c": 10.378, "beta": 91.85}, "sites": [["Sr", "2a", 0, 0, 0], ["Sr", "4e", 0.1493, 0.1497, 0.303], ["Sr", "4e", 0.3223, 0.0026, 0.6677], ["Sr", "4e", 0.4982, 0.6859, 0.4655], ["Mn", "4e", 0.0758, 0.666, 0.9259], ["Mn", "4e", 0.2784, 0.6693, 0.7212], ["O", "2c", 0, 0, 0.5], ["O", "4e", 0.007, 0.6008, 0.7537], ["O", "4e", 0.1629, 0.245, 0.5479], ["O", "4e", 0.1784, 0.6754, 0.3377], ["O", "4e", 0.1831, 0.7246, 0.083], ["O", "4e", 0.3372, 0.5818, 0.8842], ["O", "4e", 0.3396, 0.5185, 0.6237], ["O", "4e", 0.476, 0.2473, 0.7879]], "relaxed_in": "r²SCAN+U (U = 1.7 eV on Mn)", "starting_structure": "a calculated one from the Materials Project"}, "ground_state": {"method": "r²SCAN+U", "program": "dft", "energy_above_hull_meV_per_atom": 0, "band_gap_eV": 2.7, "magnetic_order": "antiferromagnetic"}, "notes_on_the_results": {"notes": ["With 2% less and more volume (steps of 0.02 in ln V), and the shape and atoms relaxed, in the same magnetic order, the pressure changes by +2.42 and −2.20 GPa, which is a bulk modulus of 115 GPa. Each 1% of volume changes a by 0.26%, b by 0.37% and c by 0.37%, and the angles too.", "The r²SCAN+U gap changes by +49 meV when squeezed and by −59 meV when stretched. Those make no single slope, as the bottom of the conduction bands moves to another k-point when stretched. The squeezed side alone gives a dE/d ln V of −2.47 eV and the stretched side −2.96, and neither counts as a result.", "The least direct gap changes by +67 meV when squeezed and by −65 meV when stretched, so its dE/d ln V is −3.29 eV and its dE/dP is 28.5 meV per GPa.", "The integral of the spin density's size, which is 0.50 μB per atom, changes by −0.67% when squeezed and by +0.68% when stretched, so d ln m/d ln V is 0.34."]}, "run_times": {"this_property": ["r²SCAN+U relaxation in a fixed cell, 7 runs (52 atoms, 60 k-points, spin-polarised): from 3.0 min (4 steps) to 4.7 min (5 steps) on 16 vCPUs (AMD EPYC), summing to 26 min.", "r²SCAN+U single point with band energies, 3 runs (52 atoms, 60 k-points, spin-polarised): from 97 s (bands at 22 k-points) to 2.7 min (bands at 57 k-points) on 16 vCPUs (AMD EPYC), summing to 6.0 min.", "Together these used 8.6 vCPU-hours."]}}